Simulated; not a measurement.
{"formula": "CrO2", "space_group": "P4_2/mnm", "property": "sound speeds, the Debye temperature, and rough estimates of the thermal conductivity", "method": {"name": "Christoffel's equation for sound, starting from the crystal as relaxed in MS2", "program": "VASP 6.6.1", "run_in": "MS2", "by_quantity": ["Debye temperature, longitudinal speed of sound, transverse speed of sound: MS2, from the elastic constants"], "in_general": "The elastic constants, from strained cells in the ground state's own method, give the speeds and the Debye temperature. Cahill's model gives the conductivity of a glass, and Slack's formula a rough one for the crystal, with no scattering calculated and the anharmonicity guessed from Poisson's ratio. In our test on 51 measured crystals, with r²SCAN's elastic constants, Slack's was typically off by a factor of 2.6, either way. The ground state's own program gives the stresses. Our own scripts fit the elastic constants to them, and apply the published formulas.", "caveats": ["The ground state's runs didn't search the filling of the open d or f shell, so a state of lower energy, perhaps with a gap, may have been missed.", "In our tests on magnetic metals, MS2's runs in VASP on one structure settled in states up to 0.17 eV per atom apart."]}, "values": {"longitudinal_sound_speed_of_a_polycrystal_in_km/s": 9.21, "shear_sound_speed_of_a_polycrystal_in_km/s": 4.98, "Debye_mean_of_the_sound_speeds_in_km/s": 5.44, "highest_sound_speed_in_any_direction_in_km/s": 10.36, "lowest_sound_speed_in_any_direction_in_km/s": 3.0, "acoustic_impedance_of_a_polycrystal_in_MRayl": 45.5, "Debye_temperature_from_the_elastic_constants_in_K": 768, "least_lattice_thermal_conductivity_at_300_K_by_Cahill's_model_in_W/(m_K)": 1.61, "lattice_thermal_conductivity_at_300_K_by_Slack's_formula_in_W/(m_K)": null}, "structure": {"cell": {"a": 4.394, "c": 2.925}, "sites": [["Cr", "2a", 0, 0, 0], ["O", "4f", 0.3017, 0.3017, 0]], "relaxed_in": "MS2", "starting_structure": "a measured one from the Crystallography Open Database"}, "notes_on_the_results": {"notes": ["Sound, from the elastic constants by VASP's MS2: in a polycrystal 9.21 km/s lengthwise and 4.98 in shear, from a bulk modulus of 256 GPa, a shear modulus of 123 GPa and a density of 4.94 g/cm³. Its acoustic impedance is 45.5 MRayl.", "The three waves' speeds in km/s are 8.10, 7.12 and 5.27 along a; 9.96, 5.27 and 5.27 along c. Over all directions they range from 3.00 to 10.36.", "Debye temperature: 768 K, from a mean speed of 5.44 km/s, which is over the single crystal's directions and weights the slowest waves most.", "Cahill's model gives 1.61 W/(m K) at 300 K for the conductivity that its lattice would have as a glass, which is roughly the least that it could have.", "In MS2 it is a metal, whose electrons carry and scatter heat, so Slack's estimate is left out."]}, "run_times": {"this_calculation": ["The learned potential PET-OMat, finite-difference Hessian to precondition DFT's relaxation, 5 runs (6 atoms): 9 to 17 s each on 4 vCPUs (AMD EPYC), summing to 71 s.", "VASP, MS2 relaxation in a fixed cell for the elastic constants, 5 runs (6 atoms, 5,888 k-points, spin-polarised): from 20 min (4 steps) to 2.3 h (7 steps) on 32 vCPUs, summing to 5.1 h.", "Together these used 162 vCPU-hours."]}}